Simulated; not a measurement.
{"subject": "AlAs with Sn on 6.25% of the Al sites (1.4×10²¹ cm⁻³)", "series": ["Dopants on 6.25% of the Al sites of AlAs (1.4×10²¹ cm⁻³)", "Sn on Al in AlAs"], "host": {"name": "AlAs", "space_group": "F-43m", "conventional_vectors_ang": {"a": [5.679, 0.0, 0.0], "b": [0.0, 0.0, 5.679], "c": [0.0, -5.679, 0.0]}, "about": "Its lattice was relaxed beforehand in our DFT code, with r²SCAN.", "conduction_edge_at": "X", "valence_edge_at": "Γ"}, "cell": {"about": "One neutral dopant in a periodic cell with the undoped lattice, so the dopants form an ordered array, all of them substitutional, with no pairs, clusters or compensating defects. It doesn't show whether so much can be dissolved, or how much of it would be active in a real sample. In particular, one neutral dopant can't form a negative DX centre by taking another's electron.", "formula": "Al15As16Sn", "nearest_dopants_apart_ang": 9.8, "vectors_ang": [[-5.679, 5.679, 5.679], [5.679, -5.679, 5.679], [5.679, 5.679, -5.679]]}, "structure": {"method": "r²SCAN in VASP 6.6.1 (our patched build), on a k-mesh of 3×3×3, through Γ, with our own optimiser. PBEsol first relaxed 6 starts with no symmetry in a cell of 64 atoms: the dopant on its site, with its neighbours moved out or in, with a bond broken in either of two ways, and shaken. r²SCAN then relaxed the lowest few there, each with the symmetry that it nearly had, and the best once more with no symmetry and a bond stretched. The lowest, and up to three others that might be lower at this concentration, were then relaxed in this cell. A form with less symmetry is taken only if it's lower by about 0.03 eV. In r²SCAN, a dopant whose valence differs from the replaced atom's began with a moment, and unless one is given lost it, or was lower without it. A hybrid's own relaxation, which wasn't run, might trap a carrier that this leaves free. On a k-mesh of 6×6×6, shifted off Γ, the best form's forces were large, so it was relaxed again there.", "site": "Al site, beside 4 As", "point_group": "-43m", "keeps_the_site's_symmetry": true, "dopant's_move_ang": 0.0, "bonds_ang": ["As 2.636", "As 2.636", "As 2.636", "As 2.636"], "the_replaced_atom's_bonds_ang": ["As 2.459", "As 2.459", "As 2.459", "As 2.459"], "atoms_near_the_dopant_ang": ["Sn 0.000 0.000 0.000", "As 1.522 -1.522 -1.522", "As -1.522 -1.522 1.522", "As -1.522 1.522 -1.522", "As 1.522 1.522 1.522", "Al 0.013 -2.872 2.872", "Al 0.013 2.872 -2.872", "Al -2.872 0.013 2.872", "Al 2.872 2.872 -0.013", "Al 2.872 -0.013 2.872", "Al -2.872 2.872 0.013", "Al -0.013 2.872 2.872", "Al -0.013 -2.872 -2.872", "Al 2.872 0.013 -2.872", "Al 2.872 -2.872 0.013", "Al -2.872 -0.013 -2.872", "Al -2.872 -2.872 -0.013"]}, "lattice_strain": {"method": "r²SCAN in VASP 6.6.1 (our patched build): the doped cell's stress, less the undoped cell's and corrected for the plane waves' cutoff and the forces left on its atoms, over the host's stiffness. This is the strain that would free the cell, to first order, averaged over the dopant's orientations. It includes the free carriers' own effect. The bands below are at the undoped lattice, and the gap's further change is the undoped host's under this strain, in r²SCAN.", "known_error": "Against measured lattices, for 17 dopants in Si, Ge, diamond, GaAs, GaSb and two oxides, the median error in the strain over the dopants' density was 0.25 Å³, or 9%, with every sign right, which passed our check. In those oxides, Nb's in SrTiO₃ was 1% too large, and Sn's in In₂O₃ 37% too small. It has no layered host.", "mean_linear_strain_percent": 0.495, "linear_strain_over_the_dopants'_density_ang3": 3.62, "gap's_further_change_eV": 0.022}, "bands": {"method": "Each method is a self-consistent run in VASP 6.6.1 (our patched build) on the structure above, with a Gaussian smearing of 0.08 eV and no spin–orbit coupling. Our own script unfolds its orbitals by projecting them on the host's Bloch states. A doped cell's band edge is where most of the weight of the host's edge state has gone, so the dopant's own states may lie in the gap beyond it. Where the dopant splits degenerate states, an edge or valley is the mean of those that fold onto one k-point of the cell. Changes are from the same cell with no dopant, and an edge's own shift is against the mean potential at the cores of the host's atoms beyond the dopant's neighbours. A share on an atom is that of the weight within all the atoms' spheres. Carriers count as free where over half of their orbital (or 35%, if that gives a whole number of them) lies on the host's few states nearest the edge, or nearly all on its nearest dozen, and the edge itself holds some. Two filled orbitals that share one such state evenly count as one. The plane waves reach 330 eV, with the PAW files Al_GW, As_GW and Sn_d. The undoped host's Fermi surface for that many carriers comes from fine k-meshes of its primitive cell, in the same method, at 0 K, and gives the rigid bands' values. The unfolded band's shift and slope at 2 pairs of k-points then give the values with the dopant, and those with the same carriers in a uniform background in its place. Those points lie away from the array's Bragg planes, on HSE06's surface for the nearest of 0.5, 1, 2 or 3 carriers in the cell. An ordered array also slows an orbital just by mixing in the host's states that it folds nearby, as a random alloy wouldn't. So the slope is divided by that which the same mixture of up to 14 of the nearest would have in the rigid bands. The Fermi level and the edges keep the array's repulsion between those states, except among nearly level ones, whose mean is taken. The optical mass is ne²/ε₀ωp², with ωp unscreened, so a measured plasma edge lies lower by about √ε∞. It has no enhancement by phonons. None of these functionals has the carriers' dynamical screening, which narrows a real doped crystal's gap, and only the hybrid has part of their exchange. Levels are from the doped cell's valence edge, and their ranges are over the k-points that were run. The dopant's own are the states with over a quarter of their weight on it, within the energies that were looked at.", "known_error": "The masses missed our check against measured plasma energies: for 10 pairs of host and dopant, HSE06's median error was 32%, and the meta-GGAs' 19 to 34%. In HSE06, Mo in In₂O₃ got no mass, and counts as a miss. P in Ge was within 1%, Sn in In₂O₃ about 10% too light, C in GaAs 45% too heavy, and Nb in SrTiO₃ 65% too light. Two labs' masses for Al in ZnO themselves differ by a factor of 1.8. The rise of the absorption edge, or of the Fermi level over the valence edge, missed our check: for 10 donors in oxides and GaN, HSE06's was always above the measured one, by a median of 0.24 eV, or 82%, and the meta-GGAs' by 0.23 to 0.29 eV. It had the right order in 39 of the 41 pairs of one lab's samples that differ by over 0.05 eV. The gap's narrowing by carriers missed our check: for Si in β-Ga₂O₃ and Zn in GaAs, HSE06 gave only about 12% of that inferred from measurements, and the meta-GGAs about 5%. Which of a dopant's carriers are bound, and its own levels, weren't checked against measurements, and one dopant in a cell can't be a mixture of charge states. Mo on 6.25% of In₂O₃'s In sites has no free electrons here in HSE06, though measured Mo-doped films have 2 to 5×10²⁰ cm⁻³. In our tests on F in ZnO and Al in Si, a cutoff of 620 eV with finer grids moved the meta-GGAs' change of gap, Fermi level and mass by at most 1%. For Al in 54 atoms of Si, a finer k-mesh moved HSE06's by 3%, 1% and under 1%. The array's shape matters. For 147 dopants in two shapes of cell, scaled to one concentration, r²SCAN's change of gap differed by a median of 0.012 eV (28% of it), and for one in ten by over 0.04 eV, or more than its own size. Between two shapes of cell, for 120 donors and acceptors in r²SCAN, the dopant's effect on the Fermi level differed by a median of 0.006 eV (2% of its depth), and for one in ten by over 0.04 eV (9%). Its effect on the mass differed by under 4% of the mass for nine in ten.", "HSE06, a screened hybrid": {"k_mesh": "2×2×2, shifted off Γ", "spin": "It was started with a moment, and the array's moments are all parallel. An edge's level is the two spins' mean.", "outcome": "Each dopant gives 1 free electron to the host's conduction band, or 1.4×10²¹ cm⁻³.", "moment_bohr_magnetons": {"in_the_dopant's_sphere": 0.07, "in_its_neighbours'": 0.08}, "undoped_gap_eV": 2.085, "gap_change_eV": -0.05, "conduction_edge": {"shift_eV": -0.109, "weight_kept_percent": 99, "on_the_dopant_percent": 8.1, "minority_spin_over_majority_eV": 0.105}, "valence_edge": {"shift_eV": -0.059, "weight_kept_percent": 98, "on_the_dopant_percent": 2.1, "minority_spin_over_majority_eV": 0.01}, "free_electrons": {"undoped_in_a_uniform_background": {"gap_change_eV": -0.069, "fermi_level_above_the_conduction_edge_eV": 0.514, "optical_mass_in_electron_masses": 0.416, "unscreened_plasma_energy_eV": 2.13}, "undoped_with_rigid_bands": {"fermi_level_above_the_conduction_edge_eV": 0.499, "optical_mass_in_electron_masses": 0.426, "unscreened_plasma_energy_eV": 2.1, "states_at_the_fermi_level_per_eV_cm3": 5e+21}}, "notes": ["We couldn't follow the unfolded band at the sampled k-points, where the dopant mixes strongly with it or another band crosses it, so it's given no Fermi level or mass."]}, "r²SCAN, a meta-GGA": {"k_mesh": "6×6×6, shifted off Γ", "spin": "It was started with a moment, and lost it.", "outcome": "Each dopant gives 1 free electron to the host's conduction band, or 1.4×10²¹ cm⁻³.", "undoped_gap_eV": 1.807, "gap_change_eV": -0.022, "conduction_edge": {"shift_eV": -0.081, "weight_kept_percent": 98, "on_the_dopant_percent": 8.6}, "valence_edge": {"shift_eV": -0.059, "weight_kept_percent": 98, "on_the_dopant_percent": 2.0}, "free_electrons": {"undoped_in_a_uniform_background": {"gap_change_eV": -0.02, "fermi_level_above_the_conduction_edge_eV": 0.49, "optical_mass_in_electron_masses": 0.436, "unscreened_plasma_energy_eV": 2.08}, "undoped_with_rigid_bands": {"fermi_level_above_the_conduction_edge_eV": 0.485, "optical_mass_in_electron_masses": 0.439, "unscreened_plasma_energy_eV": 2.07, "states_at_the_fermi_level_per_eV_cm3": 5.2e+21}, "rigid_bands'_change_with_spin_orbit_coupling": {"fermi_level's_depth_eV": 0.0, "optical_mass_percent": 0}}, "notes": ["We couldn't follow the unfolded band at the sampled k-points, where the dopant mixes strongly with it or another band crosses it, so it's given no Fermi level or mass.", "It may also have a state with a moment, as another method does. Their energies weren't compared."]}, "TASK, a meta-GGA made for band gaps": {"k_mesh": "6×6×6, shifted off Γ", "spin": "It was started with a moment, and the array's moments are all parallel. An edge's level is the two spins' mean.", "outcome": "The dopant mixes so strongly with the host's conduction band that its electrons are neither clearly free nor clearly bound, so they are given no number, Fermi level or mass.", "moment_bohr_magnetons": {"cell": 0.9, "in_the_dopant's_sphere": 0.15, "in_its_neighbours'": 0.23}, "undoped_gap_eV": 2.451, "gap_change_eV": -0.048, "conduction_edge": {"shift_eV": -0.081, "weight_kept_percent": 99, "on_the_dopant_percent": 8.6, "minority_spin_over_majority_eV": 0.068}, "valence_edge": {"shift_eV": -0.033, "weight_kept_percent": 98, "on_the_dopant_percent": 2.3, "minority_spin_over_majority_eV": 0.031}, "dopant's_own_levels": [{"shell": "s", "lies": "in the gap", "spin": "majority", "mean_eV": 2.39, "range_eV": [2.19, 2.49], "filled_percent": 90, "on_the_dopant_percent": 31}, {"shell": "s", "lies": "in the conduction band", "spin": "minority", "mean_eV": 2.73, "range_eV": [2.54, 2.97], "filled_percent": 2, "on_the_dopant_percent": 31}], "energies_looked_at_eV": [-1.0, 5.2]}, "LAK, a meta-GGA made for gaps and bonding": {"k_mesh": "6×6×6, shifted off Γ", "spin": "It was started with a moment, and the array's moments are all parallel. An edge's level is the two spins' mean.", "outcome": "The dopant mixes so strongly with the host's conduction band that its electrons are neither clearly free nor clearly bound, so they are given no number, Fermi level or mass.", "moment_bohr_magnetons": {"in_the_dopant's_sphere": 0.08, "in_its_neighbours'": 0.12}, "undoped_gap_eV": 2.167, "gap_change_eV": -0.028, "conduction_edge": {"shift_eV": -0.079, "weight_kept_percent": 99, "on_the_dopant_percent": 8.9, "minority_spin_over_majority_eV": 0.032}, "valence_edge": {"shift_eV": -0.051, "weight_kept_percent": 98, "on_the_dopant_percent": 2.4, "minority_spin_over_majority_eV": 0.011}, "dopant's_own_levels": [{"shell": "s", "lies": "in the conduction band", "spin": "majority", "mean_eV": 2.31, "range_eV": [2.07, 2.57], "filled_percent": 62, "on_the_dopant_percent": 30}], "energies_looked_at_eV": [-1.0, 4.7]}}, "run_times": ["PBEsol relaxation of a doped cell in VASP, 6 runs (64 atoms): 168 to 367 s each on 8 vCPUs (AMD EPYC, Intel Xeon).", "r²SCAN relaxation of a doped cell in VASP, 2 runs (32 to 64 atoms): 395 to 536 s each on 16 vCPUs (AMD EPYC, Intel Xeon).", "r²SCAN relaxation of a doped cell in VASP (64 atoms): 1,572 s on 32 vCPUs (Intel Xeon).", "r²SCAN relaxation of a doped cell in VASP, 2 runs (32 atoms): 175 to 342 s each on 8 vCPUs (Intel Xeon).", "r²SCAN bands of the doped cell in VASP (32 atoms): 317 s on 8 vCPUs (AMD EPYC).", "r²SCAN stress of the doped cell in VASP, 2 runs (32 atoms): 461 to 531 s each on 16 vCPUs (AMD EPYC).", "r²SCAN stress of the undoped cell in VASP (32 atoms): 411 s on 8 vCPUs (AMD EPYC).", "r²SCAN bands of the doped cell in VASP (32 atoms): 436 s on 16 vCPUs (AMD EPYC).", "r²SCAN bands of the undoped cell in VASP (32 atoms): 447 s on 8 vCPUs (Intel Xeon).", "r²SCAN bands of the undoped cell with carriers in a uniform background in VASP (32 atoms): 426 s on 8 vCPUs (Intel Xeon).", "TASK bands of the doped cell in VASP (32 atoms): 649 s on 16 vCPUs (Intel Xeon).", "TASK bands of the undoped cell in VASP (32 atoms): 360 s on 16 vCPUs (AMD EPYC).", "LAK bands of the doped cell in VASP (32 atoms): 410 s on 16 vCPUs (Intel Xeon).", "LAK bands of the undoped cell in VASP (32 atoms): 244 s on 16 vCPUs (AMD EPYC).", "HSE06 bands of the doped cell in VASP (32 atoms): 815 s on 16 vCPUs (Intel Xeon).", "HSE06 bands of the undoped cell in VASP (32 atoms): 469 s on 16 vCPUs (Intel Xeon).", "HSE06 bands of the undoped cell with carriers in a uniform background in VASP (32 atoms): 310 s on 16 vCPUs (Intel Xeon)."]}